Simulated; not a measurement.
{"formula": "Ti3SnCN", "space_group": "P-3m1", "property": "optical response and colour of a metal", "method": {"name": "r²SCAN", "program": "dft", "known_error": "In our tests on 21 metals, its reflectance near 633 nm missed the measured one by 4 percentage points in the median, but by 19 to 28 in copper, TiN and AuAl₂, and in an earlier test by 38 in VN."}, "notes": ["The spectrum is that of independent particles, without local fields or spin–orbit coupling. The free electrons' damping isn't calculated, but taken as 0.1 eV. The transitions between bands are smeared by 0.1 eV, and their lifetimes, which would smooth peaks and dips, are left out.", "A reflectance is a flat surface's at normal incidence, and the colour is that of its mirror reflection in daylight. They and ε are means over polarisations. The film is free-standing and has that mean ε, and the sunlight is AM1.5G. The sphere is far smaller than the wavelength, and a value for a range is a mean over photon energy.", "The lowest plasmon is taken as the first energy at which ε₁ rises through zero with an ε₂ under 2, or under 5 if that zero is sharp. The strongest peak of energy loss can lie far higher. Over 8 eV ε₁ often grazes zero, so the plasmon can be many eV wide, and another zero could have counted. Its energy hasn't been tested against measurement."], "values": {"unscreened_plasma_energy_of_free_electrons_eV": 3.72, "least_unscreened_plasma_energy_over_polarisations_eV": 2.48, "polarisation_of_plasmon_and_onset": "across c", "lowest_plasmon_eV": 15.72, "interband_onset_eV": null, "reflectance_percent": {"450 nm": 47, "550 nm": 49, "633 nm": 55, "650 nm": 55}, "permittivity_at_633_nm": {"ε1": -1.7, "ε2": 19}, "interband_ε2": {"0.5 eV": 76, "0.75 eV": 55, "1 eV": 37, "1.25 eV": 36, "1.5 eV": 22, "2 eV": 18, "3 eV": 13, "5 eV": 10}, "plasmonic_quality_−ε1/ε2_at_633_nm": 0.09, "colour_CIELAB": {"L*": 76, "a*": 3, "b*": 2, "C*": 4}, "sunlight_absorbed_by_an_opaque_piece_percent": 42, "daylight_through_a_10_nm_film_percent": 27, "width_of_hyperbolic_range_eV": 0.0, "absorption_of_a_small_sphere_in_water_um2_per_um3": {"400 to 700 nm": 16, "700 to 1350 nm": 5.3}, "mean_interband_ε2_from_800_to_2500_nm": 43}, "structure": {"cell": {"a": 3.107, "c": 18.59}, "sites": [["Ti", "1a", 0, 0, 0], ["Ti", "1b", 0, 0, 0.5], ["Ti", "2d", "1/3", "2/3", 0.1232], ["Ti", "2d", "1/3", "2/3", 0.3739], ["Sn", "2c", 0, 0, 0.2481], ["C", "2d", "1/3", "2/3", 0.5689], ["N", "2d", "1/3", "2/3", 0.934]], "relaxed_in": "r²SCAN", "starting_structure": "a calculated one from the Open Quantum Materials Database"}, "ground_state": {"method": "r²SCAN", "program": "dft", "energy_above_hull_meV_per_atom": 38, "magnetic_order": "none"}, "notes_on_the_results": {"notes": ["The free electrons' plasma energy is 3.72 eV (4.2 across c and 2.5 along c). The plasmon is given for light polarised across c, where the crystal conducts best. That polarisation's ε₁ first rises through zero at 2.36 eV, but with an ε₂ of 15 that is too damped to count as a plasmon. The lowest zero that is sharp, or has little loss, is the plasmon at 15.72 eV.", "For light polarised across c, the ε₂ of the transitions between bands is already over 1 at 0.3 eV, the lowest energy that is looked at, so no onset is given. A clear window, in which it stays under 1 just above the plasmon, is looked for only where the plasmon lies under 5 eV.", "The absorption of a small sphere of it in water has no strong, clear peak between 0.5 and 5 eV, but rises to 54 μm² per μm³ by 5 eV. The sphere's plasmon needs ε₁ near −3.5 and a small ε₂.", "From 3.92 eV to 4.99 eV, ε₁ is negative for one polarisation and positive for another, and that is the widest of several such stretches. But to count as hyperbolic it has to be larger in size than ε₂ in both, and no such range is 0.05 eV wide. Within that stretch it comes nearest at 4.40 eV, where ε is −2.9 + 11i across c and 4.2 + 11i along c."]}, "run_times": {"this_property": ["r²SCAN single point with independent-particle optics (12 atoms, 441 k-points, 141 bands, k·p interpolation between the k-points): 80 s on 4 vCPUs (AMD EPYC)."]}}